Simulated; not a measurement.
{"material": "amorphous Be₀.₉Ti₀.₁O₁.₁ on Si", "family": "amorphous insulators on silicon, germanium and other cubic channels", "design": {"channel": "Si", "host": "Be", "guest": "Ti", "share": 0.1, "nitrogen": 0}, "what": "one cell of amorphous Be₀.₉Ti₀.₁O₁.₁", "formula": "Be61Ti7O75", "method": "Quenched from the melt with the learned potential PET-MAD, which also gave the vibrations, and relaxed with its cell in r²SCAN (our DFT code). The gap with vibrations is from one snapshot, so its difference from the gap at rest is noisy. A gap is at Γ. It passes over one filled level for every 20 anions, and up to as many empty ones that are spread over fewer than ten atoms. The optical permittivity is from r²SCAN in VASP.", "check_against_measurements": {"summary": "This method failed its check, against internal photoemission from one group on 12 channels and photoemission from seven groups on silicon. Between channels, a change in the insulator's conduction edge over the channel's valence edge was 0.68 eV off (root mean square), where 0.5 was allowed and predicting no change gives 0.70. A change of insulator was 0.69 eV off for electrons, against 0.64, and 0.87 for holes, against 0.92. Without silica, both were about twice as far off as predicting no change. Against internal photoemission, the conduction edges of insulators other than silica lay 0.5 eV too low on silicon, on average, and 0.5 eV too high on germanium. Barriers for holes were 0.7 eV too high on average, and Al₂O₃'s and HfO₂'s on silicon 0.9 to 2.3 eV too high. Nine of the alloy channels weren't compared, SiGe among them. The channel's gap, which the barrier for electrons subtracts, is unchecked, as are the density, the permittivity and the bonds.", "properties": {}}, "caveats": ["By our own rule, a cell is partly crystallised if its cations' strongest Bragg peak is over half a perfect crystal's. Glassy ones have 0.15 to 0.4 of it, and some lie between.", "The hybrid's gaps of these glasses can miss those of real films by about 2 eV either way. Silica's is 9.9 eV against a measured 8.9 (Afanas'ev and Stesmans, 2000)."], "quench_ps": 15.3, "partly_crystallised": false, "density_g_cm3": 2.415, "optical_permittivity_zz": 2.789, "gap_ev": {"r2scan": 3.954, "hse06": 5.326, "dielectric_dependent_pbe0": 7.264, "dielectric_dependent_pbe0_with_vibrations": 6.759}, "cations": {"Be": {"anions_around": 3.361, "median_bond_angstrom": 1.572}, "Ti": {"anions_around": 5.143, "median_bond_angstrom": 1.88}}, "largest_force_left_ev_angstrom": 0.028, "structure_from_learned_potential": {"lattice_angstrom": [[11.29, 0.0, 0.0], [0.0, 11.29, 0.0], [0.0, 0.0, 11.29]], "sites_fractional": [["O", 0.9678, 0.553, 0.8979], ["O", 0.7182, 0.4831, 0.3979], ["Be", 0.0147, 0.2634, 0.7031], ["Be", 0.1339, 0.7928, 0.8052], ["O", 0.5149, 0.7889, 0.5279], ["O", 0.4036, 0.0043, 0.4227], ["Ti", 0.3769, 0.879, 0.5202], ["Be", 0.1829, 0.297, 0.5279], ["O", 0.6058, 0.8463, 0.8002], ["Be", 0.9697, 0.175, 0.9339], ["O", 0.7827, 0.1032, 0.1959], ["Ti", 0.7355, 0.7182, 0.3], ["O", 0.7991, 0.691, 0.457], ["Be", 0.4179, 0.8119, 0.1532], ["O", 0.4213, 0.1981, 0.3435], ["Be", 0.4721, 0.7092, 0.9548], ["Be", 0.4827, 0.0781, 0.3317], ["Be", 0.6497, 0.3524, 0.8046], ["Be", 0.4678, 0.8836, 0.7885], ["O", 0.0006, 0.7736, 0.7451], ["O", 0.7439, 0.291, 0.7247], ["Be", 0.5148, 0.4362, 0.5771], ["Be", 0.2276, 0.4673, 0.6666], ["O", 0.6443, 0.1426, 0.5705], ["O", 0.6711, 0.2451, 0.3569], ["O", 0.0795, 0.6942, 0.1554], ["Be", 0.2751, 0.1804, 0.8854], ["O", 0.585, 0.0545, 0.2513], ["Be", 0.681, 0.1923, 0.2237], ["O", 0.8252, 0.3023, 0.5098], ["Be", 0.9464, 0.2646, 0.4685], ["O", 0.0676, 0.0506, 0.4244], ["O", 0.0456, 0.2413, 0.5651], ["Be", 0.7392, 0.3524, 0.4105], ["O", 0.2492, 0.1645, 0.5243], ["Be", 0.2468, 0.9141, 0.1833], ["O", 0.9747, 0.2634, 0.3365], ["Be", 0.0921, 0.0329, 0.2908], ["O", 0.9658, 0.3122, 0.9758], ["Be", 0.0705, 0.9373, 0.5177], ["Be", 0.5471, 0.0242, 0.1216], ["Be", 0.2565, 0.4177, 0.887], ["Be", 0.116, 0.5629, 0.9093], ["Be", 0.9265, 0.9986, 0.3804], ["Be", 0.7233, 0.0078, 0.2842], ["O", 0.634, 0.2854, 0.1312], ["O", 0.4007, 0.9393, 0.6709], ["O", 0.1891, 0.3695, 0.4077], ["Be", 0.9174, 0.7566, 0.4852], ["O", 0.15, 0.9288, 0.8424], ["O", 0.4438, 0.936, 0.0967], ["Be", 0.187, 0.9726, 0.9642], ["Be", 0.2922, 0.7049, 0.3298], ["Be", 0.8214, 0.3717, 0.6376], ["Be", 0.4472, 0.6559, 0.5419], ["O", 0.9349, 0.8934, 0.486], ["O", 0.4497, 0.0236, 0.863], ["Ti", 0.1737, 0.7093, 0.5521], ["Be", 0.2996, 0.2149, 0.6579], ["O", 0.4066, 0.8111, 0.8934], ["O", 0.2123, 0.5422, 0.5547], ["Be", 0.9498, 0.7312, 0.1396], ["Ti", 0.0974, 0.3336, 0.2751], ["Be", 0.7247, 0.156, 0.6855], ["Ti", 0.8897, 0.4162, 0.873], ["Be", 0.632, 0.5244, 0.9592], ["Be", 0.2007, 0.1355, 0.118], ["O", 0.3303, 0.7135, 0.465], ["O", 0.9714, 0.9921, 0.2464], ["O", 0.4695, 0.704, 0.0898], ["O", 0.3179, 0.811, 0.2472], ["O", 0.8399, 0.0523, 0.6552], ["Be", 0.6331, 0.7732, 0.5924], ["O", 0.8526, 0.9052, 0.8643], ["Ti", 0.9319, 0.7307, 0.8723], ["O", 0.1956, 0.8817, 0.0621], ["Be", 0.9016, 0.0662, 0.154], ["Be", 0.1158, 0.7704, 0.0443], ["O", 0.4158, 0.6297, 0.6824], ["O", 0.5116, 0.5448, 0.495], ["O", 0.6357, 0.6567, 0.6756], ["Be", 0.6032, 0.2283, 0.0167], ["O", 0.9999, 0.1601, 0.7971], ["Be", 0.7599, 0.6048, 0.7021], ["O", 0.8031, 0.511, 0.6187], ["O", 0.8414, 0.6764, 0.1924], ["O", 0.5084, 0.321, 0.5117], ["Ti", 0.7363, 0.9387, 0.7582], ["O", 0.2382, 0.5238, 0.7942], ["O", 0.2354, 0.3367, 0.6495], ["O", 0.5588, 0.6217, 0.8828], ["O", 0.7947, 0.0458, 0.4197], ["O", 0.1235, 0.7032, 0.92], ["O", 0.596, 0.0932, 0.0184], ["O", 0.2093, 0.0442, 0.2228], ["O", 0.947, 0.0684, 0.0186], ["O", 0.531, 0.4257, 0.7265], ["Be", 0.7212, 0.1606, 0.459], ["O", 0.3329, 0.3061, 0.8742], ["Be", 0.1628, 0.0201, 0.7467], ["O", 0.2573, 0.1189, 0.7586], ["Be", 0.5343, 0.2153, 0.5893], ["Be", 0.3938, 0.0643, 0.7407], ["Be", 0.5123, 0.3041, 0.3716], ["O", 0.9584, 0.8173, 0.0269], ["O", 0.0308, 0.6874, 0.4974], ["O", 0.7287, 0.8711, 0.6042], ["O", 0.0582, 0.4595, 0.1862], ["Be", 0.577, 0.522, 0.3695], ["O", 0.5651, 0.2638, 0.8848], ["O", 0.9511, 0.3787, 0.7275], ["O", 0.5217, 0.4177, 0.2915], ["O", 0.0773, 0.0207, 0.638], ["O", 0.4398, 0.1957, 0.6909], ["Be", 0.6463, 0.7127, 0.8091], ["Be", 0.1136, 0.1176, 0.5354], ["O", 0.2173, 0.7389, 0.7072], ["Be", 0.5844, 0.4033, 0.1723], ["O", 0.217, 0.5891, 0.3153], ["Be", 0.4207, 0.9296, 0.963], ["O", 0.1968, 0.8732, 0.5099], ["Be", 0.3391, 0.1318, 0.4275], ["Be", 0.9632, 0.0631, 0.7062], ["Be", 0.9195, 0.9411, 0.9773], ["O", 0.7237, 0.8698, 0.2802], ["O", 0.7246, 0.4464, 0.8895], ["O", 0.5957, 0.5103, 0.0868], ["Be", 0.3009, 0.6401, 0.7462], ["Be", 0.1197, 0.5832, 0.2161], ["Be", 0.8138, 0.9633, 0.5387], ["O", 0.5874, 0.644, 0.2838], ["Be", 0.7785, 0.5577, 0.492], ["Be", 0.4563, 0.3033, 0.8], ["Be", 0.0841, 0.3715, 0.058], ["O", 0.785, 0.6769, 0.8197], ["Be", 0.5674, 0.1026, 0.8849], ["Be", 0.5259, 0.5725, 0.7393], ["O", 0.6683, 0.0781, 0.7924], ["Be", 0.5467, 0.6158, 0.1568], ["Be", 0.2178, 0.5035, 0.4237], ["O", 0.2291, 0.1033, 0.9881], ["O", 0.1636, 0.4497, 0.9788], ["O", 0.1426, 0.2582, 0.1369]]}, "structure_after_r2scan": {"lattice_angstrom": [[11.297, -0.244, 0.052], [-0.244, 11.28, 0.221], [0.052, 0.221, 11.261]], "sites_fractional": [["O", 0.9699, 0.5462, 0.8872], ["O", 0.7125, 0.4917, 0.4046], ["Be", 0.0143, 0.2601, 0.7028], ["Be", 0.1604, 0.7882, 0.8046], ["O", 0.5042, 0.7867, 0.5326], ["O", 0.3909, 0.9978, 0.433], ["Ti", 0.364, 0.8702, 0.5377], ["Be", 0.1893, 0.2978, 0.5295], ["O", 0.6137, 0.8507, 0.8105], ["Be", 0.9673, 0.1693, 0.9344], ["O", 0.7847, 0.1066, 0.1905], ["Ti", 0.732, 0.7224, 0.2952], ["O", 0.78, 0.705, 0.4606], ["Be", 0.4138, 0.7997, 0.1578], ["O", 0.4157, 0.1918, 0.343], ["Be", 0.4701, 0.7022, 0.9565], ["Be", 0.4745, 0.0703, 0.3365], ["Be", 0.6543, 0.3591, 0.8033], ["Be", 0.4749, 0.8873, 0.7937], ["O", 0.0313, 0.748, 0.7235], ["O", 0.7618, 0.3035, 0.7357], ["Be", 0.5081, 0.437, 0.5735], ["Be", 0.2166, 0.4648, 0.6677], ["O", 0.6521, 0.1632, 0.5703], ["O", 0.7037, 0.2549, 0.351], ["O", 0.0707, 0.687, 0.1433], ["Be", 0.2734, 0.1795, 0.8846], ["O", 0.5778, 0.0408, 0.2628], ["Be", 0.714, 0.2153, 0.2198], ["O", 0.8443, 0.3336, 0.5131], ["Be", 0.9537, 0.2761, 0.4747], ["O", 0.0691, 0.0543, 0.4263], ["O", 0.0507, 0.2425, 0.5677], ["Be", 0.7516, 0.3648, 0.4142], ["O", 0.2499, 0.1657, 0.5289], ["Be", 0.2475, 0.9084, 0.1849], ["O", 0.9758, 0.2622, 0.3422], ["Be", 0.0923, 0.0274, 0.2943], ["O", 0.9568, 0.3049, 0.9754], ["Be", 0.0625, 0.9401, 0.5248], ["Be", 0.5485, 0.0193, 0.1304], ["Be", 0.2558, 0.4119, 0.8868], ["Be", 0.1225, 0.5521, 0.9009], ["Be", 0.9222, 0.0048, 0.3811], ["Be", 0.7167, 0.0108, 0.2811], ["O", 0.648, 0.294, 0.1279], ["O", 0.4082, 0.9427, 0.6772], ["O", 0.192, 0.3728, 0.4083], ["Be", 0.9032, 0.7655, 0.4831], ["O", 0.1551, 0.9218, 0.8433], ["O", 0.4499, 0.9244, 0.0998], ["Be", 0.1901, 0.9678, 0.9639], ["Be", 0.2754, 0.7061, 0.3425], ["Be", 0.8397, 0.3906, 0.6375], ["Be", 0.4371, 0.6515, 0.5395], ["O", 0.926, 0.9004, 0.4929], ["O", 0.4553, 0.0225, 0.868], ["Ti", 0.1426, 0.7094, 0.5714], ["Be", 0.3051, 0.2162, 0.6582], ["O", 0.411, 0.8071, 0.8959], ["O", 0.1769, 0.5416, 0.5623], ["Be", 0.9434, 0.7257, 0.1218], ["Ti", 0.1017, 0.3283, 0.2767], ["Be", 0.7354, 0.1672, 0.6842], ["Ti", 0.8855, 0.4028, 0.8637], ["Be", 0.6358, 0.5272, 0.9584], ["Be", 0.1948, 0.1299, 0.1177], ["O", 0.3119, 0.7096, 0.4775], ["O", 0.9691, 0.9924, 0.2501], ["O", 0.4537, 0.6902, 0.0915], ["O", 0.3128, 0.8055, 0.2517], ["O", 0.8398, 0.0683, 0.6463], ["Be", 0.6286, 0.7769, 0.5861], ["O", 0.8935, 0.9365, 0.8203], ["Ti", 0.9496, 0.7128, 0.8566], ["O", 0.2027, 0.8732, 0.0613], ["Be", 0.8986, 0.0559, 0.1505], ["Be", 0.1406, 0.7522, 0.0416], ["O", 0.4157, 0.6086, 0.6794], ["O", 0.5025, 0.5461, 0.4885], ["O", 0.6365, 0.6626, 0.6771], ["Be", 0.6078, 0.23, 0.0202], ["O", 0.9987, 0.1595, 0.8002], ["Be", 0.7613, 0.6161, 0.7029], ["O", 0.8092, 0.5268, 0.6237], ["O", 0.8395, 0.6762, 0.1939], ["O", 0.4987, 0.3222, 0.5077], ["Ti", 0.7411, 0.9479, 0.7552], ["O", 0.2292, 0.5212, 0.7937], ["O", 0.2475, 0.3399, 0.6467], ["O", 0.5595, 0.6217, 0.8834], ["O", 0.789, 0.0472, 0.4165], ["O", 0.136, 0.6945, 0.918], ["O", 0.5977, 0.0953, 0.0255], ["O", 0.2078, 0.0346, 0.2214], ["O", 0.9445, 0.0556, 0.016], ["O", 0.5401, 0.423, 0.7224], ["Be", 0.7194, 0.1594, 0.4503], ["O", 0.3355, 0.3063, 0.8735], ["Be", 0.1617, 0.0183, 0.7468], ["O", 0.2603, 0.1167, 0.7607], ["Be", 0.5364, 0.2212, 0.5886], ["Be", 0.3974, 0.0642, 0.7456], ["Be", 0.4836, 0.3114, 0.371], ["O", 0.9382, 0.804, 0.9994], ["O", 0.0113, 0.6923, 0.4897], ["O", 0.717, 0.8846, 0.6048], ["O", 0.0571, 0.4513, 0.1832], ["Be", 0.5737, 0.5234, 0.3681], ["O", 0.5697, 0.2642, 0.8862], ["O", 0.9667, 0.3829, 0.7233], ["O", 0.5204, 0.4172, 0.2874], ["O", 0.0716, 0.0195, 0.6444], ["O", 0.4451, 0.1969, 0.6939], ["Be", 0.6483, 0.7176, 0.8095], ["Be", 0.1103, 0.1189, 0.5406], ["O", 0.2473, 0.7473, 0.7077], ["Be", 0.591, 0.4043, 0.1719], ["O", 0.1951, 0.5933, 0.3207], ["Be", 0.4262, 0.9222, 0.9672], ["O", 0.181, 0.869, 0.5189], ["Be", 0.3335, 0.1238, 0.4335], ["Be", 0.9532, 0.0456, 0.7267], ["Be", 0.9282, 0.9362, 0.9542], ["O", 0.7283, 0.874, 0.2675], ["O", 0.726, 0.4541, 0.8871], ["O", 0.5995, 0.5146, 0.0868], ["Be", 0.3058, 0.6343, 0.7428], ["Be", 0.1063, 0.5799, 0.2168], ["Be", 0.8096, 0.9735, 0.5387], ["O", 0.5836, 0.6462, 0.279], ["Be", 0.7714, 0.5684, 0.4966], ["Be", 0.4615, 0.3027, 0.8006], ["Be", 0.0773, 0.3629, 0.0596], ["O", 0.7925, 0.6922, 0.8141], ["Be", 0.5737, 0.1048, 0.8896], ["Be", 0.5298, 0.5687, 0.7371], ["O", 0.6757, 0.084, 0.7947], ["Be", 0.5397, 0.6104, 0.1562], ["Be", 0.1952, 0.5085, 0.4314], ["O", 0.2232, 0.1008, 0.9885], ["O", 0.1614, 0.4388, 0.9772], ["O", 0.1354, 0.2487, 0.1393]]}, "run_times": ["r²SCAN and HSE06 on the channel's crystal in our DFT code (8 atoms): 26 s on 16 vCPUs (Intel Xeon).", "melt, quench and vibrations of the glass with PET-MAD, 6 runs (143 atoms): 4,485 to 5,767 s each on 4 vCPUs (AMD EPYC).", "r²SCAN relaxation of the glass in our DFT code, 6 runs (143 atoms): 129 to 551 s each on 16 vCPUs (AMD EPYC, Intel Xeon).", "levels of the glass in our DFT code, once with HSE06 and twice with dielectric-dependent PBE0, 6 runs (143 atoms): 207 to 788 s each on 16 vCPUs (AMD EPYC, Intel Xeon).", "melt and quench of the insulator on the channel with PET-MAD, 10 runs (261 atoms): 713 to 2,781 s each on 16 vCPUs (AMD EPYC, Intel Xeon).", "r²SCAN relaxation of the stack in our DFT code, 10 runs (261 atoms): 76 to 174 s each on 16 vCPUs (AMD EPYC, Intel Xeon)."]}